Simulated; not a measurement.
{"formula": "PmTm3S6", "space_group": "P2_1/m", "property": "band gap", "method": {"name": "HSE06, without phonons or spin–orbit coupling", "program": "our DFT code", "known_error": "In our tests on six semiconductors with 4f electrons in the core, HSE06's gap was narrower than the measured one, mostly an edge of absorption, by 0.35 eV on average and by up to 0.6."}, "notes": ["Real 4f levels can lie within the gap, and absorb light below it.", "The remaining notes are on the crystal's structure and ground state.", "Pm and Tm are calculated as trivalent, with their 4f electrons held in the core, so those moments and levels are left out. Their PAW files are pslibrary's, regenerated with an added f projector that was set by agreement with VASP.", "Tm's empty 4f level may really lie below the conduction band, and narrow the gap."], "values": {"band_gap_eV": 1.81, "gap_type": "direct", "valence_top_at": "Γ", "conduction_bottom_at": "Γ", "least_direct_gap_eV": 1.81}, "structure": {"cell": {"a": 10.942, "b": 3.927, "c": 11.203, "beta": 108.91}, "sites": [["Pm", "2e", 0.0487, 0.25, 0.1951], ["Tm", "2e", 0.1614, 0.25, 0.5866], ["Tm", "2e", 0.4405, 0.25, 0.3328], ["Tm", "2e", 0.6804, 0.25, 0.0018], ["S", "2e", 0.118, 0.25, 0.9636], ["S", "2e", 0.3945, 0.25, 0.5588], ["S", "2e", 0.4775, 0.25, 0.112], ["S", "2e", 0.7351, 0.25, 0.7721], ["S", "2e", 0.8029, 0.25, 0.2512], ["S", "2e", 0.9184, 0.25, 0.5934]], "relaxed_in": "r²SCAN", "starting_structure": "a calculated one from the Alexandria database"}, "ground_state": {"method": "r²SCAN", "program": "our DFT code", "energy_above_hull_meV_per_atom": 0, "band_gap_eV": 1.34, "magnetic_order_without_4f_moments": "none"}, "run_times": {"this_property": ["Our DFT code, HSE06 single point with band energies (20 atoms, 48 k-points, bands at 2 k-points): 5.6 min on 32 vCPUs (Intel Xeon)."]}}